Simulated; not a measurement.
{"formula": "Ca2VO3", "space_group": "P-3m1", "property": "surface energy and band edges", "of": {"face": "(1 0 -1 0)", "termination": "CaO, with VO at 0.95 Å beneath it as cut"}, "method": {"name": "r²SCAN+U (U = 1 eV on V) on a slab, with HSE06 for the band edges that are marked so", "program": "dft", "known_error": "Magnets with a gap are untested, and on ten faces of other crystals ionisation energies were on average 0.8 eV too low in r²SCAN and 0.4 eV off in HSE06, and up to 1.7 and 1.1 too low. No slab in those tests had a U."}, "notes": ["The slab was started in the crystal's magnetic order, and no other was tried at the face.", "The band edges are the crystal's own, and leave out the face's states in the gap.", "The moments are sizes, for each element's outermost atoms, however deep those lie. Each is within a sphere whose radius is about 0.4 of its atom's shortest bond, so a change in that bond at the face changes the value by that alone.", "The cut breaks 23.2 Ca–O (2.34 to 2.36 Å) and 7.7 V–O (2.21 Å) bonds per nm², for the two new faces together.", "With a U, the d or f electrons at a face may have several states, and no other was sought.", "The slab is bare and stoichiometric. A learned potential (PET-OMat) chose its cut and starting positions, from which r²SCAN+U relaxed it, with its middle held. A reconstruction may have been missed.", "The remaining notes are on the crystal's structure and ground state.", "In our tests on oxides, the gap in r²SCAN with a U missed measured ones by 0.5 eV on average, and was about as often too wide as too narrow.", "r²SCAN+U can choose the wrong magnetic order, or give one to a crystal that really has none."], "caution": "The crystal's structure or ground state is in some doubt; see the notes after the results.", "structure": {"cell": {"a": 3.285, "c": 7.888}, "sites": [["Ca", "2d", "1/3", "2/3", 0.3215], ["V", "1a", 0, 0, 0], ["O", "1b", 0, 0, 0.5], ["O", "2d", "1/3", "2/3", 0.8547]], "relaxed_in": "r²SCAN+U (U = 1 eV on V)", "starting_structure": "a calculated one from the Open Quantum Materials Database", "slab": {"atoms": 72, "thickness_A": 17.1, "surface_cell": {"a": 6.56, "b": 7.89, "gamma": 90.0}}}, "values": {"surface_energy_J_per_m2": 1.89, "ionisation_energy_eV": 3.63, "electron_affinity_eV": 1.31, "ionisation_energy_hse06_eV": 4.02, "electron_affinity_hse06_eV": 0.89, "gap_at_face_eV": 0.65, "filled_surface_states_above_valence_top_eV": 0.42, "empty_surface_states_below_conduction_bottom_eV": 1.24, "tensile_surface_stress_averaged_over_directions_N_per_m": 0.1, "outer_atoms_move_out_from_slab_middle_A": {"O": -0.35, "Ca": -0.04}, "moment_within_spheres_of_topmost_atoms_μB": {"V": {"least": 1.25, "greatest": 1.79}}, "their_moment_within_spheres_in_the_crystal_μB": {"V": 2.22}}, "ground_state": {"method": "r²SCAN+U", "program": "dft", "energy_above_hull_meV_per_atom": 27, "magnetic_order": "antiferromagnetic"}, "notes_on_the_results": {"notes": ["The remaining notes are on the crystal's structure and ground state.", "The lowest calculated mixture of competing phases rests on the fitted energy of V, with which that metal's compounds are usually off by 0.1 eV for each of its atoms, and seldom by over 0.3. Alloys and other metal-rich compounds of V are left out in r²SCAN+U, and one of them might lower the mixture.", "A non-collinear magnetic order, of which none was calculated, is likely to be lower.", "In its magnetic order, a distortion shifts atoms by up to 0.03 Å, which is averaged out in the structure that is given."]}, "run_times": {"this_property": ["The learned potential PET-OMat, first guess at the structure, which DFT may not use (24 atoms): 17 s on 4 vCPUs (AMD EPYC).", "The learned potential PET-OMat, screening and relaxations of candidate slabs, 4 runs: from 50 s (at most 96 atoms, 1 face) to 3.3 min (at most 96 atoms, 9 faces) on 16 vCPUs (AMD EPYC), summing to 8.4 min.", "r²SCAN+U relaxation in a fixed cell, 6 runs (spin-polarised, cell with vacuum): from 48 s (72 atoms, 6 k-points, 5 steps) to 9.7 min (144 atoms, 8 k-points, 9 steps) on 16 vCPUs (AMD EPYC), summing to 19 min.", "r²SCAN+U single point, 12 runs (spin-polarised): from 13 s (24 atoms, 72 k-points) to 7.5 min (144 atoms, 10 k-points, cell with vacuum) on 16 vCPUs (AMD EPYC), summing to 22 min.", "r²SCAN+U single point with band energies, 3 runs (spin-polarised): from 8 s (24 atoms, 36 k-points, bands at 1 k-point) to 5.2 min (120 atoms, 12 k-points, bands at 17 k-points, cell with vacuum) on 16 vCPUs (AMD EPYC), summing to 8.8 min.", "HSE06 single point with band energies (24 atoms, 36 k-points, bands at 3 k-points, spin-polarised): 47 s on 16 vCPUs (AMD EPYC).", "HSE06 single point, 3 runs (spin-polarised, cell with vacuum): from 2.3 min (72 atoms, 4 k-points) to 10 min (96 atoms, 3 k-points) on 16 vCPUs (AMD EPYC), summing to 18 min.", "Together these used 20 vCPU-hours.", "These runs were for 3 cuts of its faces together."]}}